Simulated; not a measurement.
{"series": "Core levels after adsorption of the carboxylic acids, RCOOH, on hydroxylated monoclinic ZrO₂(-111), with 4.5 bridging OH per nm²", "what_changes": "the group R", "about": "These values are gathered from the members' own records, and the series may have further members that aren't given here. A pair of members is compared in the methods that have both. The methods disagree on it if two put it in opposite orders, each by more than any stated margin, and it's otherwise too close to tell if one is within that margin. Signs are counted likewise. A percentage is null where the mean size is within the margin. Agreement between methods doesn't show that they're right.", "quantities": [{"quantity": "O 1s binding energy from the clean face's vacuum level, in eV", "methods_and_checks": ["Plane-wave PAW DFT in VASP 6.6.1, as the difference of total energies with and without a core hole, corrected on a surface for the hole's periodic images. Each functional takes the same structure, which r²SCAN+rVV10 in our DFT code relaxed, mostly from a learned potential's proposal. Each element's binding energies are tied to one measured line, so the functionals' agreement on their size shows little, and it's their changes between members that test them. The runs have a frozen core, and on our test molecules r²SCAN's 2p shifts of Al, Si, P and S were on average 6 to 7% larger than all-electron PySCF's, by up to 0.6 eV, and some metals' were off by as large a share or more. A small shift whose initial- and final-state parts nearly cancel can be off by a larger one. A member with unlike atoms of an element gives the sort that its note names. Unless the quantity names an element, that atom can be of another element from one member to the next, as the one that binds comes first. Outside metals each face has its own zero, its vacuum level, so a change of binding energy between faces includes that of their potentials, and spectra wouldn't show it as it stands. Members can differ in their site and coverage, and their own records have the known errors."], "members": [{"member": "HCOOH", "note": "1s of O in HCOOH, bonded to C, and to Zr of the surface; its sort is unchecked against measurements", "r²SCAN": 535.72, "HSE06": 535.72, "PBEsol": 535.86}, {"member": "AcOH", "note": "1s of O in AcOH, bonded to C, and to Zr of the surface; its sort is unchecked against measurements", "r²SCAN": 536.84, "HSE06": 536.82, "PBEsol": 536.88}, {"member": "EtCOOH", "note": "1s of O in EtCOOH, bonded to C, and to Zr of the surface; its sort is unchecked against measurements", "r²SCAN": 536.77, "HSE06": 536.75, "PBEsol": 536.81}, {"member": "tBuCOOH", "note": "1s of O in tBuCOOH, bonded to C, and to Zr of the surface; its sort is unchecked against measurements", "r²SCAN": 537.14, "HSE06": 537.15, "PBEsol": 537.15}, {"member": "CF3COOH", "note": "1s of O in CF3COOH, bonded to C, and to Zr of the surface; its sort is unchecked against measurements", "r²SCAN": 536.06, "HSE06": 536.07, "PBEsol": 536.16}], "agreement": {"margin": 0.1, "all methods": {"on_each_member's_sign": {"agree": 5, "disagree": 0}, "on_each_pair's_order": {"agree": 9, "disagree": 0, "too_close_to_tell": 1}}, "HSE06 against r²SCAN": {"on_each_member's_sign": {"agree": 5, "disagree": 0}, "on_each_pair's_order": {"agree": 9, "disagree": 0, "too_close_to_tell": 1}, "mean_difference": -0.004, "mean_absolute_difference_as_percent_of_the_mean_size": 0.0, "mean_absolute_difference_in_changes_between_members_as_percent_of_their_mean_size": 2.5}, "PBEsol against r²SCAN": {"on_each_member's_sign": {"agree": 5, "disagree": 0}, "on_each_pair's_order": {"agree": 9, "disagree": 0, "too_close_to_tell": 1}, "mean_difference": 0.066, "mean_absolute_difference_as_percent_of_the_mean_size": 0.0, "mean_absolute_difference_in_changes_between_members_as_percent_of_their_mean_size": 8.8}}}, {"quantity": "shift of the named atom's line from the free molecule's, in eV", "methods_and_checks": ["Plane-wave PAW DFT in VASP 6.6.1, as the difference of total energies with and without a core hole, corrected on a surface for the hole's periodic images. Each functional takes the same structure, which r²SCAN+rVV10 in our DFT code relaxed, mostly from a learned potential's proposal. Each element's binding energies are tied to one measured line, so the functionals' agreement on their size shows little, and it's their changes between members that test them. The runs have a frozen core, and on our test molecules r²SCAN's 2p shifts of Al, Si, P and S were on average 6 to 7% larger than all-electron PySCF's, by up to 0.6 eV, and some metals' were off by as large a share or more. A small shift whose initial- and final-state parts nearly cancel can be off by a larger one. A member with unlike atoms of an element gives the sort that its note names. Unless the quantity names an element, that atom can be of another element from one member to the next, as the one that binds comes first. Outside metals each face has its own zero, its vacuum level, so a change of binding energy between faces includes that of their potentials, and spectra wouldn't show it as it stands. Members can differ in their site and coverage, and their own records have the known errors."], "members": [{"member": "HCOOH", "note": "1s of O in HCOOH, bonded to C, and to Zr of the surface; counted from free HCOOH's O bonded to C; its sort is unchecked against measurements", "PBEsol": -3.11}, {"member": "AcOH", "note": "1s of O in AcOH, bonded to C, and to Zr of the surface; counted from free AcOH's O bonded to C; its sort is unchecked against measurements", "r²SCAN": -1.35, "HSE06": -1.37, "PBEsol": -1.38}, {"member": "EtCOOH", "note": "1s of O in EtCOOH, bonded to C, and to Zr of the surface; counted from free EtCOOH's O bonded to C; its sort is unchecked against measurements", "r²SCAN": -1.29, "HSE06": -1.31, "PBEsol": -1.32}, {"member": "tBuCOOH", "note": "1s of O in tBuCOOH, bonded to C, and to Zr of the surface; counted from free tBuCOOH's O bonded to C; its sort is unchecked against measurements", "r²SCAN": -0.69, "HSE06": -0.7, "PBEsol": -0.76}, {"member": "CF3COOH", "note": "1s of O in CF3COOH, bonded to C, and to Zr of the surface; counted from free CF3COOH's O bonded to C; its sort is unchecked against measurements", "HSE06": -3.43, "PBEsol": -3.32}]}, {"quantity": "C 1s binding energy from the clean face's vacuum level, in eV", "methods_and_checks": ["Plane-wave PAW DFT in VASP 6.6.1, as the difference of total energies with and without a core hole, corrected on a surface for the hole's periodic images. Each functional takes the same structure, which r²SCAN+rVV10 in our DFT code relaxed, mostly from a learned potential's proposal. Each element's binding energies are tied to one measured line, so the functionals' agreement on their size shows little, and it's their changes between members that test them. The runs have a frozen core, and on our test molecules r²SCAN's 2p shifts of Al, Si, P and S were on average 6 to 7% larger than all-electron PySCF's, by up to 0.6 eV, and some metals' were off by as large a share or more. A small shift whose initial- and final-state parts nearly cancel can be off by a larger one. A member with unlike atoms of an element gives the sort that its note names. Unless the quantity names an element, that atom can be of another element from one member to the next, as the one that binds comes first. Outside metals each face has its own zero, its vacuum level, so a change of binding energy between faces includes that of their potentials, and spectra wouldn't show it as it stands. Members can differ in their site and coverage, and their own records have the known errors."], "members": [{"member": "HCOOH", "note": "1s of C in HCOOH, bonded to H and 2 O, and to O of the surface; its sort is unchecked against measurements", "r²SCAN": 293.68, "HSE06": 293.82, "PBEsol": 293.56}, {"member": "AcOH", "note": "1s of C in AcOH, bonded to 2 O and C; its own record has a doubt; its sort is unchecked against measurements. Its energy was slow to settle, probably as electrons drifted into a level that the hole pulls down, so every functional's value may include some or all of that transfer.", "r²SCAN": 293.76, "HSE06": 294.08, "PBEsol": 293.59}, {"member": "EtCOOH", "note": "1s of C in EtCOOH, bonded to 2 O and C; its own record has a doubt; its sort is unchecked against measurements. Its energy was slow to settle, probably as electrons drifted into a level that the hole pulls down, so every functional's value may include some or all of that transfer.", "r²SCAN": 293.58, "HSE06": 293.9, "PBEsol": 293.42}, {"member": "tBuCOOH", "note": "1s of C in tBuCOOH, bonded to 2 O and C; its own record has a doubt; its sort is unchecked against measurements. Its energy was slow to settle, probably as electrons drifted into a level that the hole pulls down, so every functional's value may include some or all of that transfer.", "HSE06": 294.12, "PBEsol": 293.58}, {"member": "CF3COOH", "note": "1s of C in CF3COOH, bonded to 2 O and C, and to O of the surface; its sort is unchecked against measurements", "r²SCAN": 294.15, "HSE06": 294.35, "PBEsol": 294.03}]}, {"quantity": "shift from the substrate's own line, of a surface atom that the species has changed, in eV", "methods_and_checks": ["Plane-wave PAW DFT in VASP 6.6.1, as the difference of total energies with and without a core hole, corrected on a surface for the hole's periodic images. Each functional takes the same structure, which r²SCAN+rVV10 in our DFT code relaxed, mostly from a learned potential's proposal. Each element's binding energies are tied to one measured line, so the functionals' agreement on their size shows little, and it's their changes between members that test them. The runs have a frozen core, and on our test molecules r²SCAN's 2p shifts of Al, Si, P and S were on average 6 to 7% larger than all-electron PySCF's, by up to 0.6 eV, and some metals' were off by as large a share or more. A small shift whose initial- and final-state parts nearly cancel can be off by a larger one. A member with unlike atoms of an element gives the sort that its note names. Unless the quantity names an element, that atom can be of another element from one member to the next, as the one that binds comes first. Outside metals each face has its own zero, its vacuum level, so a change of binding energy between faces includes that of their potentials, and spectra wouldn't show it as it stands. Members can differ in their site and coverage, and their own records have the known errors."], "members": [{"member": "HCOOH", "note": "3d5/2 of surface Zr bonded to 6 O, and to O of the species; its sort is unchecked against measurements", "r²SCAN": 0.21, "HSE06": 0.23, "PBEsol": 0.2}, {"member": "AcOH", "note": "3d5/2 of surface Zr bonded to 6 O, and to O of the species; its sort is unchecked against measurements", "r²SCAN": 0.1, "HSE06": 0.11, "PBEsol": 0.11}, {"member": "EtCOOH", "note": "3d5/2 of surface Zr bonded to 6 O, and to O of the species; its sort is unchecked against measurements", "r²SCAN": 0.1, "HSE06": 0.11, "PBEsol": 0.1}, {"member": "tBuCOOH", "note": "3d5/2 of surface Zr bonded to 6 O, and to O of the species; its sort is unchecked against measurements", "r²SCAN": -0.11, "HSE06": -0.11, "PBEsol": -0.1}, {"member": "CF3COOH", "note": "3d5/2 of surface Zr bonded to 5 O, and to O of the species; its sort is unchecked against measurements", "r²SCAN": 0.32, "HSE06": 0.36, "PBEsol": 0.32}], "agreement": {"margin": 0.1, "all methods": {"on_each_member's_sign": {"agree": 2, "disagree": 0, "too_close_to_tell": 3}, "on_each_pair's_order": {"agree": 7, "disagree": 0, "too_close_to_tell": 3}}, "HSE06 against r²SCAN": {"on_each_member's_sign": {"agree": 3, "disagree": 0, "too_close_to_tell": 2}, "on_each_pair's_order": {"agree": 9, "disagree": 0, "too_close_to_tell": 1}, "mean_difference": 0.016, "mean_absolute_difference_as_percent_of_the_mean_size": 9.5, "mean_absolute_difference_in_changes_between_members_as_percent_of_their_mean_size": 9.3}, "PBEsol against r²SCAN": {"on_each_member's_sign": {"agree": 2, "disagree": 0, "too_close_to_tell": 3}, "on_each_pair's_order": {"agree": 7, "disagree": 0, "too_close_to_tell": 3}, "mean_difference": 0.002, "mean_absolute_difference_as_percent_of_the_mean_size": 3.6, "mean_absolute_difference_in_changes_between_members_as_percent_of_their_mean_size": 5.2}}}]}